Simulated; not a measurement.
{"subject": "A step of wet etching: the Si–Ge bond of SiH₂(GeH₃)–GeH₃, attacked in water by HF, with 3 further water molecules", "context": "The cluster is a free molecule that stands for one site of SiGe, with no lattice to hold it. The etchant is met in dilute HF. Clusters and etchants are crossed systematically, so this needn't be a workable etch, and one step's rate isn't a film's etch rate.", "cluster_smiles": "[GeH3][SiH2:1][GeH3:2]", "etchant_smiles": "[FH:3]", "numbered_atoms": "1 is the centre, 2 leaves it, and 3 or an atom like it attacks. Protons on N, O, S and halogens are free to move, so the names are of the starting forms.", "total_charge": 0, "method": {"search": "A learned potential (OrbMol-v2), with a correction for the solvent that we fitted to DFT, searched at random for the complexes, intermediates and saddles, with protons passing directly or by way of the other molecules. It kept only paths on which the named etchant breaks the named bond, though a water may bind the centre too, and which leave the cluster's other bonds whole. So an attack by another of the molecules, on another bond or on a capping group may be faster. Most of that search ran on a quicker network that we taught to copy the potential, which then refined the lowest. All structures are closed shells, so no path by way of radicals, or of the solid's own electrons and holes, was searched.", "structures_and_vibrations": "B3LYP-D4 in PySCF, in a C-PCM continuum of water with SMD's radii (but at least 2 Å for metals), then converged the lowest candidates, followed each saddle downhill to both its ends by relaxations in short steps, and gave the vibrations, by differences of its forces. Its basis is def2-SVP on H to F, and def2-TZVP on heavier atoms without the main groups' f functions, with diffuse functions on N, chalcogens and halogens. Every structure, vibration and energy here is from DFT or beyond. ", "energies": "Final energies are single points by PySCF, in the def2-TZVPD basis with density fitting, in SMD's continuum of water at 25 °C, with SMD18's radii for Br and I and at least 2 Å for each metal. Elements past Kr have def2's scalar-relativistic core potentials, and there is no other relativity, no spin–orbit coupling and no counterpoise correction. The second continuum is C-PCM, with 1.2 times the van der Waals radii (1.32 Å for H, and at least 2.4 Å for metals) and no surface tensions. The values in a vacuum are on the same structures. There most ions with two or more negative charges don't bind their last electrons, which only the basis holds in. CCSD(T) is a composite estimate of its basis limit in a vacuum, with ωB97M-V's solvation energy added: Hartree–Fock in quadruple zeta, MP2's correlation extrapolated from triple and quadruple zeta (both by PySCF), and Psi4's DLPNO-CCSD(T) less its local MP2 in triple zeta, with its normal cut-offs, but for a tight one on pairs and looser ones on triples. The bases are jun-cc-pV(n+d)Z for H, B to F and Al to Cl, cc-pwCVnZ for the d block, and aug-cc-pwCVnZ less its highest diffuse shell for the heavier p block, with core potentials from Cu on. The d block's outer cores and the heavier p block's d shells are correlated, and other cores are frozen. On 14 small reactions of ours, the local approximation was 0.014 eV (0.6% of their mean size) from canonical CCSD(T) on average, and at most 0.04 eV (3%), and bound every complex a little too weakly.", "charges_and_bond_orders": "Charges, Wiberg's bond orders (both in intrinsic atomic orbitals) and frontier levels are ωB97M-V's in SMD. Atoms are numbered by their lines in that point's own structure, and angles are in degrees.", "free_energies": "A free energy adds to each method's energy the zero-point and thermal terms of a rigid rotor and harmonic oscillator, with Grimme's free-rotor entropy for soft modes, at 1 mol/L. Each state is the lowest arrangement that was found for it, with no symmetry number or entropy of conformers, so values are for one bond. Changes of conformer and of hydrogen bonds, the moves of protons away from an intermediate's centre or within the reactants' and products' complexes, and a metal's uptake of water are all taken to be fast.", "barriers_and_rates": "The barrier is the largest rise in free energy along the path, from the separate reactants, their complex, or any intermediate that is reached before that rise's top. B3LYP-D4, with estimated thermal terms, judges which minima off the path are so reached. But where such a minimum seemed deep enough to raise the barrier, and its way in lay within about 30 kJ/mol of that top, ωB97M-V at 25 °C settles it for all methods. Every method's barrier is along the path that is lowest by ωB97M-V, which needn't be its own lowest. Rates are Eyring's, with no tunnelling or recrossing. The continuum is that of pure water at 25 °C at every temperature, which is a rough stand-in for a hot or concentrated bath, and its own entropy is counted in the energy. Bringing molecules together costs a gas's entropy here, so a barrier from the separate reactants probably grows too fast with temperature, by roughly 15 kJ/mol in 100 K, and these rates give no reliable activation energy."}, "known_errors": "These calculations missed their check against measurements, in every method. On 31 measured rates of molecules in water, ωB97M-V's barriers are 13 kJ/mol (17%) off on average, which is over a hundredfold in rate. It orders 49 of 53 clearly different pairs of molecules' rates rightly, but its differences are about as far off as the measured ones are large. Against 19 etch rates of Si, Ge and their compounds, each taken as one site's barrier, it's 27 kJ/mol (30%) off, and orders only 16 of 21 clear pairs rightly, so it doesn't predict selectivities. Its 22 activation energies are 30 kJ/mol (51%) too low on average. No molecule tested an oxidation, fluoride's attack on Si, or any bond of Si or Ge but Si–O, and nothing tested HfO₂, ZrO₂, a low-k film or any III–V compound but AlN. For bonds of Ge, ωB97M-V rightly makes SiGe slower than Si in TMAH, but with a barrier 40 kJ/mol (46%) too high. That of Ge in H₂O₂ is 57 (83%) too high, which wrongly makes it slower than Si there, though it really etches far faster. In our own tests, three new searches in place of the one, with an earlier and less thorough way of following them up, moved 102 barriers by 4 kJ/mol (6%) on average, 13 of them by over 10, and by at most 26. Converging and vibrating the structures again in a triple-zeta basis on every atom moved 21 smaller cases' barriers by 1.2 kJ/mol (1.4%) on average, and by at most 4. The forces leave out the grid's response. Adding it, on a finer grid, moved 34 structures' free energies by 0.3 kJ/mol on average (0.4% of a typical barrier), and by at most 3.", "separate_reactants": {"about": "The zero of every level is the cluster alone at 1 mol/L, and the etchant together with its waters at 1 mol/L, each in the continuum.", "cluster": {"centre": "Si2", "centre's_charge": 0.28, "centre's_neighbours": [{"atoms": "Si2–Ge3", "group": "GeH₃, which leaves", "length_ang": 2.39, "bond_order": 1.0, "charge": 0.23}, {"atoms": "Si2–Ge1", "group": "GeH₃", "length_ang": 2.391, "bond_order": 1.0, "charge": 0.23, "angle_from_the_leaving_atom": 111}, {"atoms": "Si2–H7", "group": "H", "length_ang": 1.488, "bond_order": 0.96, "charge": -0.12, "angle_from_the_leaving_atom": 110}, {"atoms": "Si2–H8", "group": "H", "length_ang": 1.488, "bond_order": 0.96, "charge": -0.12, "angle_from_the_leaving_atom": 109}], "highest_filled_eV": -9.557, "lowest_empty_eV": 1.316}, "etchant_with_its_waters": {"molecules": "HF + 3 H₂O", "highest_filled_eV": -11.694}}, "mechanism": "associative: the centre takes a new group, and the bond breaks afterwards", "lowest_path_found": [{"point": "the reactants' complex", "molecules": "Ge₂SiH₈ + HF + 3 H₂O", "free_energy_at_25_C_kJ_per_mol": {"ωB97M-V": 27.6, "PBE0-D3(BJ)": 26.2, "r²SCAN-D4": 27.6, "LC-ωPBE-D3(BJ)": 25.9, "CCSD(T)": 31.2, "ωB97M-V in C-PCM": 44.4}, "energy_without_thermal_terms_by_ωB97M-V_kJ_per_mol": -23.3, "centre": "Si2", "centre's_charge": 0.28, "centre's_neighbours": [{"atoms": "Si2–Ge3", "group": "GeH₃, which leaves", "length_ang": 2.392, "bond_order": 1.0, "charge": 0.23}, {"atoms": "Si2–Ge1", "group": "GeH₃", "length_ang": 2.391, "bond_order": 1.0, "charge": 0.23, "angle_from_the_leaving_atom": 111}, {"atoms": "Si2–H11", "group": "H", "length_ang": 1.488, "bond_order": 0.96, "charge": -0.11, "angle_from_the_leaving_atom": 110}, {"atoms": "Si2–H12", "group": "H", "length_ang": 1.485, "bond_order": 0.96, "charge": -0.12, "angle_from_the_leaving_atom": 110}], "imaginary_modes_counted_as_real_per_cm": ["30i"]}, {"point": "saddle 1", "what": "Between the two ends of its descents, Si2–F4 forms, H19 moves from F4 to O7 and H21 moves from O7 to O6.", "unstable_mode_per_cm": "432i", "that_mode_mostly_changes": ["O7–H21", "O6–H21"], "free_energy_at_25_C_kJ_per_mol": {"ωB97M-V": 72.9, "PBE0-D3(BJ)": 72.1, "r²SCAN-D4": 67.1, "LC-ωPBE-D3(BJ)": 76.3, "CCSD(T)": 87.5, "ωB97M-V in C-PCM": 87.8}, "energy_without_thermal_terms_by_ωB97M-V_kJ_per_mol": 27.8, "note": "By ωB97M-V, with the thermal terms, it lies under a neighbouring minimum, and so is no barrier from that side.", "centre": "Si2", "centre's_charge": 0.57, "centre's_neighbours": [{"atoms": "Si2–Ge3", "group": "GeH₃, which leaves", "length_ang": 2.515, "bond_order": 0.79, "charge": 0.03}, {"atoms": "Si2–Ge1", "group": "GeH₃", "length_ang": 2.395, "bond_order": 0.96, "charge": 0.17, "angle_from_the_leaving_atom": 93}, {"atoms": "Si2–F4", "group": "F", "length_ang": 1.918, "bond_order": 0.27, "charge": -0.66, "hydrogen_bonds_accepted": 1, "angle_from_the_leaving_atom": 177}, {"atoms": "Si2–H11", "group": "H", "length_ang": 1.486, "bond_order": 0.92, "charge": -0.15, "angle_from_the_leaving_atom": 94}, {"atoms": "Si2–H12", "group": "H", "length_ang": 1.488, "bond_order": 0.91, "charge": -0.17, "angle_from_the_leaving_atom": 91}], "other_changing_bonds": [{"atoms": "F4–H19", "length_ang": 1.517, "bond_order": 0.16}, {"atoms": "O6–H21", "length_ang": 1.183, "bond_order": 0.44}, {"atoms": "O7–H21", "length_ang": 1.235, "bond_order": 0.39}]}, {"point": "intermediate 1", "what": "an adduct", "molecules": "Ge₂SiH₈F⁻ + H₃O⁺ + 2 H₂O", "free_energy_at_25_C_kJ_per_mol": {"ωB97M-V": 77.3, "PBE0-D3(BJ)": 77.7, "r²SCAN-D4": 73.2, "LC-ωPBE-D3(BJ)": 83.1, "CCSD(T)": 90.6, "ωB97M-V in C-PCM": 94.1}, "energy_without_thermal_terms_by_ωB97M-V_kJ_per_mol": 25.6, "centre": "Si2", "centre's_charge": 0.6, "centre's_neighbours": [{"atoms": "Si2–Ge3", "group": "GeH₃, which leaves", "length_ang": 2.397, "bond_order": 0.95, "charge": 0.16}, {"atoms": "Si2–Ge1", "group": "GeH₃", "length_ang": 2.538, "bond_order": 0.76, "charge": 0.01, "angle_from_the_leaving_atom": 91}, {"atoms": "Si2–F4", "group": "F", "length_ang": 1.866, "bond_order": 0.3, "charge": -0.67, "hydrogen_bonds_accepted": 1, "angle_from_the_leaving_atom": 91}, {"atoms": "Si2–H11", "group": "H", "length_ang": 1.489, "bond_order": 0.9, "charge": -0.17, "angle_from_the_leaving_atom": 122}, {"atoms": "Si2–H12", "group": "H", "length_ang": 1.487, "bond_order": 0.91, "charge": -0.16, "angle_from_the_leaving_atom": 119}], "imaginary_modes_counted_as_real_per_cm": ["47i"]}, {"point": "saddle 2", "what": "Between the two ends of its descents, Si2–Ge3 breaks.", "unstable_mode_per_cm": "69i", "that_mode_mostly_changes": ["Si2–Ge3"], "free_energy_at_25_C_kJ_per_mol": {"ωB97M-V": 91.3, "PBE0-D3(BJ)": 94.5, "r²SCAN-D4": 90.7, "LC-ωPBE-D3(BJ)": 104.0, "CCSD(T)": 104.1, "ωB97M-V in C-PCM": 108.5}, "energy_without_thermal_terms_by_ωB97M-V_kJ_per_mol": 45.9, "centre": "Si2", "centre's_charge": 0.78, "centre's_neighbours": [{"atoms": "Si2–Ge3", "group": "GeH₃, which leaves", "length_ang": 2.879, "bond_order": 0.45, "charge": -0.23}, {"atoms": "Si2–Ge1", "group": "GeH₃", "length_ang": 2.384, "bond_order": 0.97, "charge": 0.17, "angle_from_the_leaving_atom": 86}, {"atoms": "Si2–F4", "group": "F", "length_ang": 1.71, "bond_order": 0.45, "charge": -0.66, "hydrogen_bonds_accepted": 0, "angle_from_the_leaving_atom": 173}, {"atoms": "Si2–H11", "group": "H", "length_ang": 1.483, "bond_order": 0.9, "charge": -0.16, "angle_from_the_leaving_atom": 76}, {"atoms": "Si2–H12", "group": "H", "length_ang": 1.48, "bond_order": 0.91, "charge": -0.17, "angle_from_the_leaving_atom": 85}]}, {"point": "intermediate 2", "what": "an intermediate with the bond broken and a new group on the centre", "molecules": "GeSiH₅F + GeH₃⁻ + H₃O⁺ + 2 H₂O", "free_energy_at_25_C_kJ_per_mol": {"ωB97M-V": 86.5, "PBE0-D3(BJ)": 93.3, "r²SCAN-D4": 89.1, "LC-ωPBE-D3(BJ)": 103.6, "CCSD(T)": 98.1, "ωB97M-V in C-PCM": 101.7}, "energy_without_thermal_terms_by_ωB97M-V_kJ_per_mol": 44.9, "centre": "Si2", "centre's_charge": 0.91, "centre's_neighbours": [{"atoms": "Si2–Ge3", "group": "GeH₃, which leaves", "length_ang": 3.767, "bond_order": 0.04, "charge": -0.27}, {"atoms": "Si2–Ge1", "group": "GeH₃", "length_ang": 2.393, "bond_order": 0.97, "charge": 0.2, "angle_from_the_leaving_atom": 79}, {"atoms": "Si2–F4", "group": "F", "length_ang": 1.657, "bond_order": 0.57, "charge": -0.61, "hydrogen_bonds_accepted": 0, "angle_from_the_leaving_atom": 166}, {"atoms": "Si2–H11", "group": "H", "length_ang": 1.478, "bond_order": 0.92, "charge": -0.16, "angle_from_the_leaving_atom": 64}, {"atoms": "Si2–H12", "group": "H", "length_ang": 1.479, "bond_order": 0.92, "charge": -0.15, "angle_from_the_leaving_atom": 88}]}, {"point": "saddle 3", "what": "Between the two ends of its descents, H18 moves from O5 to Ge3.", "unstable_mode_per_cm": "498i", "that_mode_mostly_changes": ["Ge3–H18", "O5–H18"], "free_energy_at_25_C_kJ_per_mol": {"ωB97M-V": 82.5, "PBE0-D3(BJ)": 89.4, "r²SCAN-D4": 83.2, "LC-ωPBE-D3(BJ)": 97.4, "CCSD(T)": 93.8, "ωB97M-V in C-PCM": 94.8}, "energy_without_thermal_terms_by_ωB97M-V_kJ_per_mol": 45.9, "note": "By ωB97M-V, with the thermal terms, it lies under a neighbouring minimum, and so is no barrier from that side.", "centre": "Si2", "centre's_charge": 0.92, "centre's_neighbours": [{"atoms": "Si2–Ge3", "group": "GeH₃, which leaves", "length_ang": 3.772, "bond_order": 0.04, "charge": -0.19}, {"atoms": "Si2–Ge1", "group": "GeH₃", "length_ang": 2.393, "bond_order": 0.97, "charge": 0.2, "angle_from_the_leaving_atom": 79}, {"atoms": "Si2–F4", "group": "F", "length_ang": 1.653, "bond_order": 0.58, "charge": -0.61, "hydrogen_bonds_accepted": 0, "angle_from_the_leaving_atom": 164}, {"atoms": "Si2–H11", "group": "H", "length_ang": 1.478, "bond_order": 0.92, "charge": -0.16, "angle_from_the_leaving_atom": 62}, {"atoms": "Si2–H12", "group": "H", "length_ang": 1.48, "bond_order": 0.92, "charge": -0.15, "angle_from_the_leaving_atom": 88}], "other_changing_bonds": [{"atoms": "Ge3–H18", "length_ang": 1.964, "bond_order": 0.42}, {"atoms": "O5–H18", "length_ang": 1.146, "bond_order": 0.48}]}, {"point": "the products' complex", "molecules": "GeSiH₅F + GeH₄ + 3 H₂O", "free_energy_at_25_C_kJ_per_mol": {"ωB97M-V": -39.3, "PBE0-D3(BJ)": -12.9, "r²SCAN-D4": -23.2, "LC-ωPBE-D3(BJ)": -28.5, "CCSD(T)": -29.7, "ωB97M-V in C-PCM": -30.9}, "energy_without_thermal_terms_by_ωB97M-V_kJ_per_mol": -79.8, "centre": "Si2", "centre's_charge": 0.92, "centre's_neighbours": [{"atoms": "Si2–Ge3", "group": "GeH₄, which leaves", "length_ang": 4.205, "bond_order": 0, "charge": 0.38}, {"atoms": "Si2–Ge1", "group": "GeH₃", "length_ang": 2.386, "bond_order": 0.97, "charge": 0.19}, {"atoms": "Si2–F4", "group": "F", "length_ang": 1.672, "bond_order": 0.54, "charge": -0.62, "hydrogen_bonds_accepted": 0}, {"atoms": "Si2–H11", "group": "H", "length_ang": 1.476, "bond_order": 0.92, "charge": -0.17}, {"atoms": "Si2–H12", "group": "H", "length_ang": 1.478, "bond_order": 0.92, "charge": -0.16}], "imaginary_modes_counted_as_real_per_cm": ["9i"]}], "barrier": {"at_25_C_kJ_per_mol": {"ωB97M-V": 91.3, "PBE0-D3(BJ)": 94.5, "r²SCAN-D4": 90.7, "LC-ωPBE-D3(BJ)": 104.0, "CCSD(T)": 104.1, "ωB97M-V in C-PCM": 108.5}, "range_over_the_methods_kJ_per_mol": 17.8, "that_range_as_percent_of_ωB97M-V's_barrier": 20, "by_ωB97M-V_it_runs": "from the separate reactants to saddle 2", "its_parts_by_ωB97M-V_kJ_per_mol": {"energy_in_a_vacuum": 126.8, "the_continuum": -80.9, "zero_point_energy": 1.4, "thermal_enthalpy": 3.7, "minus_T_times_entropy": 40.2}, "the_same_rise_by_the_structures'_B3LYP-D4_kJ_per_mol": 111.0}, "rates": [{"celsius": 25, "barrier_by_ωB97M-V_kJ_per_mol": 91.3, "log10_of_the_rate_per_second_with_1_mol_per_L_of_etchant": {"ωB97M-V": -3.2, "PBE0-D3(BJ)": -3.8, "r²SCAN-D4": -3.1, "LC-ωPBE-D3(BJ)": -5.4, "CCSD(T)": -5.4, "ωB97M-V in C-PCM": -6.2}, "log10_of_the_dilute_rate_constant_from_the_separate_reactants_by_ωB97M-V_L_per_mol_s": -3.2}, {"celsius": 80, "barrier_by_ωB97M-V_kJ_per_mol": 99.6, "log10_of_the_rate_per_second_with_1_mol_per_L_of_etchant": {"ωB97M-V": -1.9, "PBE0-D3(BJ)": -2.4, "r²SCAN-D4": -1.8, "LC-ωPBE-D3(BJ)": -3.8, "CCSD(T)": -3.8, "ωB97M-V in C-PCM": -4.4}}], "another_path": {"mechanism": "associative: the centre takes a new group, and the bond breaks afterwards", "points": ["the reactants' complex", "saddle 1", "intermediate 1", {"point": "saddle 4", "what": "Between the two ends of its descents, Si2–Ge3 breaks, H17 moves from O5 to Ge3 and H22 moves from O7 to O5.", "unstable_mode_per_cm": "230i", "that_mode_mostly_changes": ["O7–H22", "O5–H22"], "free_energy_at_25_C_kJ_per_mol": {"ωB97M-V": 96.7, "PBE0-D3(BJ)": 101.7, "r²SCAN-D4": 95.7, "LC-ωPBE-D3(BJ)": 111.9, "CCSD(T)": 111.6, "ωB97M-V in C-PCM": 112.9}, "energy_without_thermal_terms_by_ωB97M-V_kJ_per_mol": 54.0, "centre": "Si2", "centre's_charge": 0.88, "centre's_neighbours": [{"atoms": "Si2–Ge3", "group": "GeH₃, which leaves", "length_ang": 3.286, "bond_order": 0.17, "charge": -0.32}, {"atoms": "Si2–Ge1", "group": "GeH₃", "length_ang": 2.39, "bond_order": 0.97, "charge": 0.19, "angle_from_the_leaving_atom": 82}, {"atoms": "Si2–F4", "group": "F", "length_ang": 1.664, "bond_order": 0.55, "charge": -0.62, "hydrogen_bonds_accepted": 0, "angle_from_the_leaving_atom": 168}, {"atoms": "Si2–H11", "group": "H", "length_ang": 1.475, "bond_order": 0.92, "charge": -0.16, "angle_from_the_leaving_atom": 84}, {"atoms": "Si2–H12", "group": "H", "length_ang": 1.479, "bond_order": 0.91, "charge": -0.15, "angle_from_the_leaving_atom": 65}], "other_changing_bonds": [{"atoms": "Ge3–H17", "length_ang": 2.252, "bond_order": 0.17}, {"atoms": "O5–H17", "length_ang": 1.026, "bond_order": 0.67}, {"atoms": "O5–H22", "length_ang": 1.153, "bond_order": 0.47}, {"atoms": "O7–H22", "length_ang": 1.271, "bond_order": 0.36}]}, "the products' complex"], "barrier_at_25_C_kJ_per_mol": {"ωB97M-V": 96.7, "PBE0-D3(BJ)": 101.7, "r²SCAN-D4": 95.7, "LC-ωPBE-D3(BJ)": 111.9, "CCSD(T)": 111.6, "ωB97M-V in C-PCM": 112.9}}, "net_reaction": {"about": "That bond's reaction with the neutral reagent, between separate molecules in the continuum with no explicit water, each at 1 mol/L but for water, which is pure. Against eight measured equilibria, ωB97M-V's net reactions are 28 kJ/mol (109%) too favourable for the four in which HF replaces a borate's OH, and 6 (47%) off on average for the rest. Against the NBS tables (Wagman et al., J. Phys. Chem. Ref. Data 11, Suppl. 2, 1982), ωB97M-V in SMD hydrates a lone HF 14 kJ/mol (43%) too weakly, and a water 4 kJ/mol (16%) too strongly, which by itself makes the side with HF too high.", "smiles": "F + [GeH3][SiH2][GeH3] >> F[SiH2][GeH3] + [GeH4]", "free_energy_at_25_C_kJ_per_mol": {"ωB97M-V": -91.7, "PBE0-D3(BJ)": -72.5, "r²SCAN-D4": -87.4, "LC-ωPBE-D3(BJ)": -81.4, "CCSD(T)": -86.2, "ωB97M-V in C-PCM": -91.9}, "energy_without_thermal_terms_by_ωB97M-V_kJ_per_mol": -83.6}, "other_saddles_or_held_points": {"about": "These are the structures' own B3LYP-D4 energies, with no thermal terms, above the reactants' complex. None is on the paths above.", "list": [{"between": ["the reactants' complex", "intermediate 2"], "is_a_saddle": true, "energy_kJ_per_mol": 105.1, "changing_bonds_ang": ["Si–Ge 3.05"]}]}, "starts_in_the_search": 9427, "series": ["Si–GeH₃, with H or GeH₃ on the centre, in which what changes is the number of GeH₃ groups on the centre", "Si(GeH₃)–GeH₃, with H or OH on the centre, in which what changes is the number of OH groups on the centre", "Si(GeH₃)–GeH₃, with H or F on the centre, in which what changes is the number of F groups on the centre", "MH₂ with two M′H₃ groups, one of which leaves, in which what changes is the elements M and M′", "SiH₂(GeH₃)–GeH₃ with each etchant"], "structures_ang": {"the separate cluster": ["Ge -1.961 -0.333 0.190", "Si 0.163 0.576 0.803", "Ge 1.845 -0.081 -0.761", "H -2.370 0.162 -1.212", "H -1.897 -1.874 0.157", "H -3.062 0.081 1.189", "H 0.534 0.108 2.167", "H 0.075 2.062 0.844", "H 1.973 -1.617 -0.805", "H 3.225 0.506 -0.394", "H 1.476 0.410 -2.177"], "the reactants' complex": ["Ge -1.876 -1.063 1.634", "Si -0.258 -1.822 0.045", "Ge -0.914 -1.222 -2.175", "F 3.143 0.940 0.499", "O -0.365 2.122 -0.207", "O 1.847 1.362 -1.497", "O 0.938 1.490 2.142", "H -1.276 -0.993 3.055", "H -3.092 -2.011 1.669", "H -2.379 0.346 1.259", "H -0.114 -3.301 0.143", "H 1.065 -1.220 0.354", "H 0.312 -1.122 -3.110", "H -1.885 -2.267 -2.763", "H -1.626 0.146 -2.179", "H 1.767 1.210 1.703", "H 1.702 0.558 -2.023", "H -1.148 1.569 -0.347", "H 2.621 1.088 -0.368", "H 0.952 1.615 -1.126", "H 0.617 0.697 2.600", "H -0.031 1.879 0.691"], "saddle 1": ["Ge -0.247 -1.885 -0.035", "Si -0.911 -0.046 1.350", "Ge 1.129 -0.254 2.804", "F -2.461 0.209 0.248", "O 1.970 1.392 -0.704", "O 0.342 0.651 -2.609", "O -1.962 1.128 -2.054", "H 1.234 -1.752 -0.467", "H -1.074 -2.090 -1.328", "H -0.337 -3.208 0.767", "H -1.853 -0.290 2.473", "H -0.547 1.352 0.996", "H 2.484 -0.020 2.047", "H 1.391 -1.617 3.531", "H 1.229 0.777 3.980", "H -2.548 0.701 -2.701", "H 0.959 0.912 -1.847", "H 1.539 2.062 -0.148", "H -2.199 0.748 -1.145", "H 0.456 -0.306 -2.745", "H -0.787 0.861 -2.327", "H 2.194 0.675 -0.086"], "intermediate 1": ["Ge 0.799 -2.814 -0.197", "Si 1.543 -0.399 -0.439", "Ge 0.851 0.090 1.804", "F 2.033 1.382 -0.703", "O -1.984 1.755 0.209", "O -0.026 2.977 -0.691", "O -2.284 -0.570 -0.797", "H -0.753 -2.972 0.018", "H 1.362 -3.696 0.970", "H 1.031 -3.740 -1.444", "H 0.612 -0.254 -1.591", "H 2.957 -0.789 -0.687", "H -0.582 -0.427 2.078", "H 0.867 1.587 2.204", "H 1.766 -0.650 2.812", "H -1.123 2.261 -0.190", "H -2.061 0.800 -0.182", "H -1.868 1.670 1.172", "H 0.785 2.398 -0.730", "H -0.195 3.267 -1.601", "H -1.824 -1.287 -0.323", "H -1.907 -0.590 -1.692"], "saddle 2": ["Ge -1.082 -1.524 -1.776", "Si -1.500 -1.041 0.521", "Ge 1.244 -1.796 0.951", "F -3.178 -0.721 0.439", "O 1.233 1.359 -0.397", "O -0.792 2.267 -1.630", "O 1.285 2.493 1.872", "H 0.047 -0.644 -2.352", "H -2.324 -1.321 -2.687", "H -0.640 -2.995 -1.942", "H -1.575 -2.176 1.471", "H -1.091 0.267 1.079", "H 1.430 -3.330 0.613", "H 1.484 -1.860 2.516", "H 2.691 -1.295 0.523", "H 2.080 2.249 2.375", "H 1.264 1.821 0.533", "H 1.107 0.394 -0.219", "H 0.394 1.706 -0.904", "H -1.050 1.670 -2.352", "H -1.566 2.301 -1.044", "H 0.540 2.177 2.410"], "intermediate 2": ["Ge -1.143 0.686 1.509", "Si 0.844 2.014 1.387", "Ge 0.237 1.239 -2.248", "F 1.374 2.054 2.956", "O 0.445 -1.807 -1.397", "O -2.021 -2.397 -0.815", "O 1.842 -1.820 0.799", "H -1.908 0.577 0.180", "H -0.782 -0.737 1.986", "H -2.080 1.309 2.567", "H 1.978 1.419 0.649", "H 0.633 3.439 1.052", "H 0.264 2.209 -0.978", "H -1.089 1.851 -2.875", "H 1.265 2.083 -3.121", "H 2.503 -1.109 0.776", "H -0.510 -2.064 -1.151", "H 0.402 -0.792 -1.734", "H 1.249 -1.580 1.531", "H -2.390 -1.632 -0.341", "H -2.106 -3.139 -0.195", "H 0.993 -1.806 -0.537"], "saddle 3": ["Ge -1.131 0.544 1.605", "Si 0.826 1.919 1.515", "Ge 0.160 1.322 -2.150", "F 1.423 1.862 3.055", "O 0.509 -1.674 -1.396", "O -1.919 -2.447 -0.716", "O 1.965 -1.820 0.802", "H -2.050 1.086 2.721", "H -1.923 0.508 0.288", "H -0.729 -0.896 1.981", "H 1.933 1.410 0.678", "H 0.564 3.355 1.275", "H 0.131 2.319 -0.911", "H -1.188 1.810 -2.822", "H 1.174 2.140 -3.050", "H 2.643 -1.126 0.825", "H -0.419 -1.982 -1.146", "H 0.407 -0.571 -1.694", "H 1.388 -1.626 1.560", "H -2.443 -2.762 -1.470", "H -2.392 -1.663 -0.393", "H 1.069 -1.709 -0.557"], "the products' complex": ["Ge 1.034 -1.938 -0.264", "Si -0.944 -1.296 0.907", "Ge 1.575 1.726 2.392", "F -0.402 -1.112 2.478", "O -1.867 -1.596 -1.380", "O -1.136 0.543 -2.881", "O 0.419 1.981 -1.118", "H 1.412 -0.897 -1.337", "H 2.229 -2.077 0.704", "H 0.837 -3.294 -0.973", "H -1.483 0.051 0.635", "H -1.972 -2.342 1.087", "H 1.692 1.073 3.780", "H 2.459 2.986 2.343", "H 0.112 2.121 2.127", "H -1.655 -0.810 -1.949", "H 2.037 0.735 1.311", "H -2.834 -1.601 -1.307", "H -1.874 1.103 -3.168", "H -0.609 1.107 -2.263", "H -0.091 2.213 -0.325", "H 1.061 1.324 -0.799"], "saddle 4": ["Ge -1.139 0.825 1.381", "Si 0.710 1.675 0.127", "Ge -1.350 1.119 -2.373", "F 1.723 2.297 1.291", "O 0.373 -1.570 -1.728", "O 1.909 -1.138 2.207", "O 0.368 -2.481 0.518", "H -0.674 0.543 2.832", "H -2.256 1.886 1.447", "H -1.739 -0.472 0.815", "H 1.564 0.687 -0.560", "H 0.415 2.860 -0.708", "H -2.361 2.123 -1.677", "H -2.435 0.336 -3.237", "H -0.859 2.101 -3.520", "H 0.942 -1.965 1.160", "H -0.105 -0.665 -1.789", "H 1.292 -1.409 -2.006", "H 2.425 -1.736 2.771", "H 1.358 -0.629 2.825", "H -0.538 -2.421 0.866", "H 0.378 -1.966 -0.644"]}, "run_times": ["search by a learned potential (OrbMol-v2) plus a model of solvation, 3 runs (11 to 22 atoms): 15 to 990 s each on 16 vCPUs (AMD EPYC, Intel Xeon).", "convergence of saddles, with the descents to their ends, by B3LYP-D4 in C-PCM water, in PySCF, 5 runs (22 atoms): 380 to 1,001 s each on 8 vCPUs (AMD EPYC, Intel Xeon).", "relaxation of the lowest candidates by B3LYP-D4 in C-PCM water, in PySCF, 4 runs (22 atoms): 228 to 428 s each on 8 vCPUs (AMD EPYC, Intel Xeon).", "vibrations by B3LYP-D4 in C-PCM water, in PySCF, 8 runs (22 atoms): 367 to 603 s each on 16 vCPUs (AMD EPYC, Intel Xeon).", "relaxation of the lowest candidates by B3LYP-D4 in C-PCM water, in PySCF, 5 runs (2 to 11 atoms): 12 to 117 s each on 4 vCPUs (AMD EPYC).", "vibrations by B3LYP-D4 in C-PCM water, in PySCF, 5 runs (2 to 11 atoms): 7 to 201 s each on 4 vCPUs (AMD EPYC).", "search by a learned potential (OrbMol-v2) plus a model of solvation, 3 runs (2 to 8 atoms): 11 to 27 s each on 4 vCPUs (AMD EPYC).", "def2-TZVPD single points in PySCF, in four functionals in SMD water, and in ωB97M-V also in C-PCM and a vacuum, 13 runs (2 to 22 atoms): 11 to 573 s each on 4 vCPUs (AMD EPYC, Intel Xeon)."]}